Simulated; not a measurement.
{"title": "A matched pair for the selective deposition of TiN: TiI₄, with aniline as the inhibitor, on Ru(0001) and on SiO₂", "precursor": "TiI₄ [titanium tetraiodide]", "inhibitor": "aniline", "co-reactant": "NH₃ [ammonia]", "series": ["Selective deposition: TiI₄ [titanium tetraiodide], after aniline, on two surfaces. The first is each member in turn, and the second is amorphous SiO₂ with 4.1 OH per nm²", "Selective deposition: each precursor, after aniline, on two surfaces. The first is bare Ru(0001), and the second is amorphous SiO₂ with 4.1 OH per nm²"], "method": "Plane-wave PAW DFT, on periodic slabs. Learned potentials quenched any glass and proposed the poses and paths, and r²SCAN+rVV10 refined the lowest, so it gives the structures, bond lengths and charges. The other functionals' energies are single points on those structures, with hybrids only where the slab has a gap. A lower pose or path may exist, and only a few sorts of first reaction were searched. On a layer those were up to three sorts at what is left of the surface, and one attack on the inhibitor.", "known_errors": "Such calculations failed our test of whether they predict a measured selectivity. A kinetic rule, which we fixed beforehand, turned their energies into a call of growth on one surface, on the other, or with no selectivity. It was right for 22 of 50 published cases (44%), where always saying “no selectivity” is right for 25. Of the 25 selective cases it got 6 and had 3 backwards, and it called 9 of the other 25 selective. Where all the functionals agreed it was right for 19 of 38. On 24 further cases it got 11, as does that same guess. This tests the slabs, the energies and that rule together, and says nothing of any one energy's accuracy. The simpler comparisons of rates that are given here weren't tested themselves, and neither they nor the methods' agreement should be read as a forecast of whether or where a film grows. Each surface is one small, ideal patch, which is taken to stay as it is. A rate is that of the most reactive site that was found, however scarce, so a face with few such sites can seem as reactive as one with many. Steps, grain boundaries, dirt, later reactions, the precursor's decomposition in the gas and the growth of nuclei are left out, so a ratio of first steps' rates isn't a film's selectivity. This method's transition states missed our check against measurements: r²SCAN+rVV10 put 18 of 19, mostly of small molecules on silicon and metals, lower against the gas than experiments do, and was off by 0.38 eV on average (76% of their mean size, or 3.7 decades in a rate at 250 °C), and rev-vdW-DF2 by 0.30 eV (59%). A second check judged r²SCAN+rVV10's mean errors by pass marks that we fixed beforehand. Its measurements are mostly of small molecules, and its desorptions mostly of weakly bound ones, near 200 K. The 55 free-energy barriers to desorption from metals were 22% off, mostly too high, which passes, but is no better than guessing one value for all (rev-vdW-DF2 was 30% off, mostly too low, and misses). Without Au and Ag r²SCAN+rVV10's error is 32%, which would miss. The 31 on bare oxides and graphite were 18% off, which passes (rev-vdW-DF2 was 29% off, and misses). The 20 prefactors of desorption were 1.5 decades off, mostly too high, which only just passes, but is no better than guessing one value for all. The 16 free-energy barriers to a first reaction on metals were 26% off, mostly too low, which misses (rev-vdW-DF2 was 26% off, mostly too low, and misses). The 14 free-energy barriers to a layer's decomposition on metals were 51% off, mostly too high, which misses, and is no better than guessing one value for all (rev-vdW-DF2 was 50% off, and misses). The worst was four times too high, in a perfect layer that left its fragments no free site, and 3 more layers gave no value. The 10 chances that a precursor reacts at a collision were 4.2 decades off, too high in 8, which misses, and is no better than guessing one value for all (rev-vdW-DF2 was 4.0 decades off, too high in 8, and misses). About half of those references are our estimates from the dose that saturates a face, whereas the calculation is for its best site. The 12 chances that H₂ or CH₄ reacts at a collision with a metal were 1.6 decades off, too high in 12, which passes (rev-vdW-DF2 was 1.0 decades off, too high in 10, and passes). The 43 full layers' densities were 27% off, which misses. On metals the outcome was right for 42 of 43 molecules that react on heating, and 18 of 27 that leave whole, which misses. Another 5 of its slowest cases hadn't ended. No rate was checked for a precursor of Mo, Ru or Hf, on a native oxide, or for any precursor on a layer. The SiO₂ slab isn't in its lowest form. The values here count from the slab as it was prepared, unless they say otherwise.", "definitions": "Energies are electronic ones, in eV, with no zero-point term. A binding energy, a top and a reaction energy count from the surface and the molecule apart, and are negative where they lie lower. A reaction's top is its highest saddle, or what stands in for one, and its products may lie higher still. Its barrier is that top above the whole molecule's bound state, as it's given. No barrier was searched between that state and the gas or a path's start, so the desorption barrier is taken as the binding's size. A reaction's values are those of the site where its path was followed, and its product may lie lower at another. A table of the fastest reaction's rates takes each method's own fastest at each temperature. But on a layer each reaction's way in from the gas was followed too, and gives the top where it's the harder step. A layer's loss counts from the intact layer, with any co-reactant apart. It's that of one of the better-held molecules, so a weaker one may go sooner, and the last ones later. A method that has no value for it is given r²SCAN+rVV10's in the fates. Those and the uptakes are a freshly dosed layer's, before any co-reactant. A star marks what is bound to the surface, and ·H a molecule or ligand that has taken up a hydrogen.", "rates": {"about": "Rates are by transition-state theory, from each named method's energies on r²SCAN+rVV10's structures, with a value for each temperature. The spread is the range of the methods' logarithms. rev-vdW-DF2 and optB88-vdW are close kin, so their agreement shows little. Gases are ideal, with their translation, rigid rotation, symmetry number and spin. Calculated vibrations are r²SCAN+rVV10's harmonic ones, of the whole molecule and of the surface's light atoms that it engages. A small imaginary one counts as real, and any under 50 cm⁻¹ is raised to that. Vibrations from the clean face are r²SCAN+rVV10's harmonic ones for the same sort of state without the inhibitor, so they leave out any entropy that crowding takes. Estimated vibrations come from a rule of ours, which turns a gas's rigid motions into soft vibrations and is fitted to calculated ones, so their prefactors are only typical ones. On 919 calculated states, most of them outside that fit, it misses the free energy's thermal part by 12% on average (about 13-fold in a rate at 280 °C), and by far more with bulky ligands, so it's shifted to match a like calculated state where there is one. Every site is taken to cover 0.2 nm², to match the calculated one, to ignore its neighbours and to trap each molecule that strikes it while it's empty. Desorption follows from that by detailed balance. “At once” marks a constant over kT/h, about 10¹³ s⁻¹, where this theory fails and no spread is given. A reaction's rate is how fast an unreacted site is converted for good, if that were its only reaction. A product can fall back until its by-product leaves, or until a further step uses it up, which is assumed to take a second. Only the time that a site spends unreacted is counted, so a rate can exceed that step's. A layer's group that leaves as a molecule counts as lost only once it's in the gas. An H atom that splits off an arriving molecule on a metal is assumed not to return. The rate includes the wait for a molecule, so it can't exceed the collisions, and methods that all reach that limit may still differ on the barrier. Tunnelling, other conformers and a weakly bound molecule's free gliding are left out, so the spread isn't the whole error. These are single steps on an ideal face, and not rates of growth.", "celsius": [250, 400, 550], "pressures_Pa": {"precursor": 10, "inhibitor": 100, "co-reactant": 100}}, "surfaces": {"Ru(0001)": {"is": "bare Ru(0001)", "work_function_eV": {"r²SCAN+rVV10": 5.15}}, "SiO₂": {"is": "amorphous SiO₂ with 4.1 OH per nm²", "note": "This is one patch of 1.5 nm² of one glass, whose sites differ from each other and from other patches'. It has strained small rings, and hollows about 5 Å deep.", "slab's_band_edges_from_the_vacuum_eV": {"r²SCAN+rVV10": {"highest_filled": -8.15, "lowest_empty": -1.93}, "HSE06-D3(BJ)": {"highest_filled": -9.09, "lowest_empty": -1.75}}}}, "precursor_on_the_clean_surfaces": {"SiO₂": {"cell": "1.45 nm², 101 atoms before the gas, 1×1 k-points and 540 eV", "whole_molecule": {"held_by": "2 bonds between its Ti and the face's O and 1 hydrogen bond between its I and the face's H", "shortest_distances_Å": {"its Ti to the face's O": 2.2, "its I to the face's H": 2.68}, "its_most_stretched_bond": "Ti–I, by 7%", "bader_charge_of_the_bound_molecule_e": -0.02, "binding_energy_eV": {"r²SCAN+rVV10": -0.78, "rev-vdW-DF2": -0.57, "optB88-vdW": -0.82, "HSE06-D3(BJ)": -1.07, "ωB97M-V": -0.9, "spread": "0.50 eV (64%)"}, "vibrations": "calculated"}, "fastest_reaction_by_r²SCAN+rVV10_at_400_C": {"equation": "O–H* + TiI₄ → O–TiI₃* + HI", "sort": "exchange of its I with the face's O–H", "lengths_at_its_top_Å": {"O–H, parting": 1.11, "H–I, forming": 2.01, "Ti–O, forming": 1.94}, "reaction_energy_with_the_by_product_in_the_gas_eV": {"r²SCAN+rVV10": -0.48, "rev-vdW-DF2": -0.46, "optB88-vdW": -0.64, "HSE06-D3(BJ)": -0.74, "ωB97M-V": -0.68, "spread": "0.28 eV (58%)"}, "desorption_barrier_of_the_by_product_eV": {"r²SCAN+rVV10": 0.24, "rev-vdW-DF2": 0.22, "optB88-vdW": 0.32, "HSE06-D3(BJ)": 0.34, "ωB97M-V": 0.26, "spread": "0.12 eV (50%)"}, "vibrations": "calculated", "log10_prefactor_per_second_at_400_C": 12.3, "notes_on_the_results": {"doubts": ["A path with a saddle 0.10 eV lower was passed over, for its poorer product or its other stages."]}}}}, "inhibitor_on_the_clean_surfaces": {"Ru(0001)": {"cell": "1.01 nm², 64 atoms before the gas, 3×3 k-points and 510 eV", "whole_molecule": {"held_by": "3 bonds between its C and the face's Ru and 1 bond between its N and the face's Ru", "shortest_distances_Å": {"its C to the face's Ru": 2.15, "its N to the face's Ru": 2.21}, "its_most_stretched_bond": "C–C, by 4%", "bader_charge_of_the_bound_molecule_e": -0.29, "binding_energy_eV": {"r²SCAN+rVV10": -3.48, "rev-vdW-DF2": -3.03, "optB88-vdW": -2.75, "spread": "0.73 eV (21%)"}, "vibrations": "calculated", "desorption": {"log10_prefactor_per_second_at_400_C": 18.7, "log10_rate_constant_per_second": {"r²SCAN+rVV10": [-14.3, -6.9, -2.2], "rev-vdW-DF2": [-10.0, -3.5, 0.5], "optB88-vdW": [-7.2, -1.4, 2.2], "spread": [7.1, 5.5, 4.4]}}}, "fastest_reaction_by_r²SCAN+rVV10_at_400_C": {"equation": "aniline → NHPh* + H*, by N–H scission", "doubts": ["Some of these results are doubtful; see the notes after them."], "sort": "scission of its N–H bond", "lengths_at_its_top_Å": {"N–H, parting": 1.45}, "bader_charge_of_the_gas's_atoms_at_its_end_e": -1.01, "reaction_energy_eV": {"r²SCAN+rVV10": -3.47, "rev-vdW-DF2": -3.03, "optB88-vdW": -2.73, "spread": "0.74 eV (21%)"}, "vibrations": "calculated and estimated", "log10_prefactor_per_second_at_400_C": 13.4, "notes_on_the_results": {"doubts": ["By r²SCAN+rVV10 at 400 °C its H could return within a second, so its rate holds only if that H is carried off.", "Its reaction energy is that of a lower form of the product, to which no way was calculated."]}}, "other_reactions": [{"equation": "aniline → C₆H₆N* + H*, by C–H scission", "r²SCAN+rVV10": {"reaction_energy_eV": -3.14}}]}, "SiO₂": {"cell": "1.45 nm², 101 atoms before the gas, 1×1 k-points and 540 eV", "whole_molecule": {"held_by": "1 hydrogen bond between its N and the face's H", "shortest_distances_Å": {"its N to the face's H": 1.73}, "bader_charge_of_the_bound_molecule_e": 0.11, "binding_energy_eV": {"r²SCAN+rVV10": -1.13, "rev-vdW-DF2": -1.03, "optB88-vdW": -1.3, "HSE06-D3(BJ)": -1.16, "ωB97M-V": -1.17, "spread": "0.27 eV (24%)"}, "vibrations": "calculated", "desorption": {"log10_prefactor_per_second_at_400_C": 17.1, "log10_rate_constant_per_second": {"r²SCAN+rVV10": [7.5, 9.6, 11.0], "rev-vdW-DF2": [8.5, 10.4, 11.6], "optB88-vdW": [5.8, 8.4, 9.9], "HSE06-D3(BJ)": [7.2, 9.4, 10.8], "ωB97M-V": [7.1, 9.4, 10.8], "spread": [2.7, 2.0, 1.7]}}}, "fastest_reaction_by_r²SCAN+rVV10_at_400_C": {"equation": "OH* + aniline → NHPh* + H₂O", "doubts": ["Some of these results are doubtful; see the notes after them."], "sort": "condensation of its N–H with the face's O–H group", "lengths_at_its_top_Å": {"N–H, parting": 1.34, "O–H, parting": 1.34, "Si–N, forming": 1.85, "H–O, forming": 1.18}, "desorption_barrier_of_the_by_product_eV": {"r²SCAN+rVV10": 0.5, "rev-vdW-DF2": 0.38, "optB88-vdW": 0.46, "HSE06-D3(BJ)": 0.39, "ωB97M-V": 0.47, "spread": "0.12 eV (24%)"}, "vibrations": "calculated", "log10_prefactor_per_second_at_400_C": 11.8, "notes_on_the_results": {"doubts": ["An approximate top stands in for its transition state, so its rate is rough.", "Its top is a saddle that a separate search of ours found, and wasn't converged again here."]}}, "other_reactions": [{"equation": "aniline → NHPh* + H*, by N–H scission, opening one of the face's Si–O bonds", "r²SCAN+rVV10": {"reaction_energy_eV": -0.46}, "notes_on_the_results": {"doubts": ["At 400 °C its product mostly falls back."]}}]}}, "inhibitor_layers": {"Ru(0001)": {"form": "a layer of C₆H₆N from aniline, held by N–Ru and C–Ru bonds (aniline → C₆H₆N* + ½ H₂)", "molecules_in_the_cell": 3, "molecules_per_nm2": 1.9, "height_Å": 2.6, "bonds_to_the_face": {"N–Ru": {"for_each_molecule": 1.0, "mean_Å": 2.14}, "C–Ru": {"for_each_molecule": 4.7, "mean_Å": 2.28}}, "share_of_the_face_hidden_from_above": 0.74, "widest_opening_from_above_Å": 3.6, "widest_opening_with_one_missing_Å": 6.8, "energy_of_adding_the_first_eV": {"r²SCAN+rVV10": -2.85, "rev-vdW-DF2": -2.47, "optB88-vdW": -2.26, "spread": "0.59 eV (21%)"}, "loss_by_NH₃": {"equation": "C₆H₆N* + NH₃ → aniline + NH₂*", "doubts": ["Some of these results are doubtful; see the notes after them."], "note": "In r²SCAN+rVV10 its top is crossed far faster than this, and the rate is set by the escape of what leaves.", "reaction_energy_with_the_by_product_adsorbed_eV": {"rev-vdW-DF2": -0.61, "optB88-vdW": -0.59}, "reaction_energy_with_the_by_product_in_the_gas_eV": {"r²SCAN+rVV10": 2.1, "rev-vdW-DF2": 1.79, "optB88-vdW": 1.59, "spread": "0.51 eV (24%)"}, "vibrations": "calculated", "log10_rate_per_molecule_per_second": {"r²SCAN+rVV10": [-12.9, -8.2, -5.3], "rev-vdW-DF2": [-9.8, -5.9, -3.4], "optB88-vdW": [-7.9, -4.4, -2.2], "spread": [5.0, 3.8, 3.1]}, "notes_on_the_results": {"doubts": ["The layer is crowded, in that its weakest molecule gains 0.5 eV less than a lone one in r²SCAN+rVV10. Any one molecule's loss can relieve that, so a fast loss may only thin the layer."]}}}, "SiO₂": {"form": "a layer of C₆H₆N from aniline, held by N–Si bonds, in place of some of the face's OH (aniline + OH* → C₆H₆N* + H₂O)", "molecules_in_the_cell": 5, "molecules_per_nm2": 3.4, "height_Å": 3.9, "bonds_to_the_face": {"N–Si": {"mean_Å": 1.7}}, "hydrogen_bonds": {"the face's O–H to its N": {"for_each_molecule": 0.2, "mean_Å": 1.78}, "its N–H to the face's O": {"for_each_molecule": 0.2, "mean_Å": 2.17}}, "share_of_the_face_hidden_from_above": 0.81, "widest_opening_from_above_Å": 3.2, "widest_opening_with_one_missing_Å": 4.3, "energy_of_adding_the_first_eV": {"r²SCAN+rVV10": 0.11, "rev-vdW-DF2": 0.12, "optB88-vdW": -0.07, "HSE06-D3(BJ)": -0.05, "ωB97M-V": 0.0, "spread": "0.19 eV (173%)"}, "notes_on_the_results": {"doubts": ["By r²SCAN+rVV10 this form wouldn't be taken up in 100 s at 100 Pa and then stay for a second, between 100 and 300 °C, so the layer may not form.", "At 200 °C, with the inhibitor at 100 Pa and what it gives off at 0.1 Pa, this layer's free energy is about 0.4 eV a cell above that of a layer of 1 molecule, by r²SCAN+rVV10 and a lone molecule's thermal terms. So it would fill only with more of the inhibitor, or less of that gas."]}}}, "precursor_on_a_full_layer": {"Ru(0001)": {"cell": "1.57 nm², with 139 atoms in the slab and its layer, 2×2 k-points and a cutoff of 510 eV", "not_searched": ["No further reaction was searched, since in the learned potential the precursor reacts freely with the face itself."], "whole_molecule": {"held_by": "bonding of its Ti to the face's Ru, bonding of its I to the face's Ru and hydrogen bonding of its I to an inhibitor's H", "shortest_distances_Å": {"its I to the face's Ru": 2.71, "its Ti to the face's Ru": 2.41}, "height_of_its_Ti_above_the_undisturbed_layer's_highest_heavy_atom_Å": -0.1, "bader_charge_of_the_bound_molecule_e": -0.17, "binding_energy_eV": {"r²SCAN+rVV10": -3.57, "rev-vdW-DF2": -3.12, "optB88-vdW": -2.9, "spread": "0.67 eV (19%)"}, "vibrations": "estimated", "desorption": {"log10_prefactor_per_second_at_400_C": 18.2, "log10_rate_constant_per_second": {"r²SCAN+rVV10": [-15.4, -7.9, -3.2], "rev-vdW-DF2": [-11.1, -4.5, -0.4], "optB88-vdW": [-9.0, -2.9, 0.9], "spread": [6.4, 5.0, 4.1]}}}, "other_reactions": [{"equation": "TiI₄ → its products* (Ti–I parted)", "doubts": ["Some of these results are doubtful; see the notes after them."], "r²SCAN+rVV10": {"reaction_energy_eV": -2.79}, "notes_on_the_results": {"doubts": ["No barrier was found.", "At 400 °C its product mostly falls back.", "That nothing hinders its way from the gas is the learned potential's finding alone."]}}]}, "SiO₂": "It wasn't calculated, since this layer isn't shown to stay at any of these temperatures, by any of the methods."}, "precursor_on_a_layer_with_one_molecule_missing": {"Ru(0001)": {"cell": "1.57 nm², with 126 atoms in the slab and its layer, 2×2 k-points and a cutoff of 510 eV", "not_searched": ["No further reaction was searched, since in the learned potential the precursor reacts freely with the face itself."], "whole_molecule": "No adsorbed state in which it stays whole is given.", "fastest_reaction_by_r²SCAN+rVV10_at_400_C": {"equation": "TiI₄ → TiI₃* + I*", "doubts": ["Some of these results are doubtful; see the notes after them."], "sort": "scission of its Ti–I bond", "lengths_at_its_top_Å": {"Ti–I, parting": 4.41}, "reaction_energy_eV": {"r²SCAN+rVV10": -5.93, "rev-vdW-DF2": -5.2, "optB88-vdW": -4.99, "spread": "0.94 eV (16%)"}, "vibrations": "from the clean face", "notes_on_the_results": {"doubts": ["Its saddle wasn't followed down to the reactants and the products.", "Other bonds changed too, or an inhibitor was pushed up, and the energies include that."]}}, "other_reactions": [{"equation": "TiI₄ → its products* (Ti–I parted)", "doubts": ["Some of these results are doubtful; see the notes after them."], "r²SCAN+rVV10": {"reaction_energy_eV": -6.02}, "notes_on_the_results": {"doubts": ["No barrier was found.", "That nothing hinders its way from the gas is the learned potential's finding alone."]}}], "notes_on_the_results": {"doubts": ["No sound bound state of the whole precursor was found, but a pose reacted as DFT relaxed it."]}}, "SiO₂": "It wasn't calculated, since this layer isn't shown to stay at any of these temperatures, by any of the methods."}, "comparison": {"about": "These are calculated steps on ideal slabs, and no forecast of whether or where a film grows, even where the methods agree. A rule that we built on such steps called 22 of 50 published cases of selective deposition rightly (44%), where always saying “no selectivity” gets 25. What follows comes from the same states as the rates above. The precursor's uptake is how often an empty site gains it for at least a second. Where the bound molecule stays that long, every collision is assumed to count, less any that a calculated saddle before that state turns back. Otherwise it's the collisions times the chance of its likeliest reaction that leaves its central atom there. It has a range where a product can fall back or carry that atom off, or where the whole molecule, if it ignored its neighbours, would fill most sites but leaves within a second, as the further step that uses that state up takes a second or no time. Where r²SCAN+rVV10 has a by-product leave within that second, its calculated exit is the further step, and gives no range. By our own criterion the inhibitor stays where a lone molecule takes the layer's form within 100 s at 100 Pa, and then can't return to the gas within a second. A form that loses an H to a metal, or an acidic one to a bare metallic nitride's N or a metal's adsorbed O (whose hop to the metal is assumed), stays instead unless it's over 0.2 eV uphill in free energy, with that H adsorbed or gone as H₂ at 0.1 Pa, and always where we lack the H's energy. The layer is then taken to be complete, unless heat removes one of its molecules, or takes one over the top of a scission on a metal (other than a β hydrogen's), within a second, which may only thin it, and the precursor then has no rate. Nor has it where a form that wouldn't last crosses such a top, or loses one of two fragments other than H, sooner than it returns to the gas. Otherwise, where no form stays the surface is taken to be clean, though a few molecules may still break there, and where only another form does, whose layer wasn't calculated, the precursor has no rate. A layer is full by our own cut-off on what a further molecule gains, and a missing molecule's site is as it was before the inhibitor came. Further bonds, cross-links and reactions of a molecule's leftover ligands are left out, and only a few sorts of loss were searched. A form that has given off a by-product is assumed not to return, though on a hydroxylated oxide it might, by taking a neighbouring OH's proton.", "the_inhibitor's_fate": {"Ru(0001)": {"note": "These leave out its decomposition, which has no calculated rate.", "r²SCAN+rVV10": ["stays unless it decomposes", "stays unless it decomposes", "stays unless it decomposes"], "rev-vdW-DF2": ["stays unless it decomposes", "stays unless it decomposes", "stays unless it decomposes"], "optB88-vdW": ["stays unless it decomposes", "stays unless it decomposes", "stays unless it decomposes"]}, "SiO₂": {"r²SCAN+rVV10": ["reacts too slowly to stay", "reacts too slowly to stay", "reacts too slowly to stay"], "rev-vdW-DF2": ["reacts too slowly to stay", "reacts too slowly to stay", "reacts too slowly to stay"], "optB88-vdW": ["reacts too slowly to stay", "reacts too slowly to stay", "reacts too slowly to stay"], "HSE06-D3(BJ)": ["reacts too slowly to stay", "reacts too slowly to stay", "reacts too slowly to stay"], "ωB97M-V": ["reacts too slowly to stay", "reacts too slowly to stay", "reacts too slowly to stay"]}}, "log10_of_the_precursor's_uptake_on_Ru(0001)_over_that_on_SiO₂": {"without the inhibitor": {"r²SCAN+rVV10": [2.6, 3.3, 3.7], "rev-vdW-DF2": [3.2, 3.8, 4.1], "optB88-vdW": [1.1, 2.1, 2.7], "spread": [2.1, 1.7, 1.4]}}, "at_400_C": {"the inhibitor": "By r²SCAN+rVV10, on Ru(0001) the inhibitor stays unless it decomposes, and on SiO₂ it reacts too slowly to stay. On Ru(0001) no rate is given for the layer's loss by heat. On SiO₂ the inhibitor would react in about 10^3.9 s, so a longer dose or a slightly lower barrier would leave some of it. On SiO₂ the inhibitor's own barrier is rough, as its top is no saddle.", "without the inhibitor": "By r²SCAN+rVV10, on Ru(0001) the precursor binds by 5.7 eV and stays, and is assumed to be taken up at every collision, which is an upper limit, as any barrier on its way in is left out. On SiO₂ the precursor is taken up by reacting (O–H* + TiI₄ → O–TiI₃* + HI), at about 10^1 s⁻¹. On SiO₂ that reaction may have an easier way than the one that is given, so the rate may be too low. Its calculated uptake is at least tenfold faster on Ru(0001) by all 3 methods. It's over 1 s⁻¹ on both by all 3 methods."}}, "run_times": {"about": "Measured hours of all the calculations that this pair draws on, most of which other records share. A card is a GPU.", "programs": ["dft", "dft", "PET-MAD-S 1.6.0", "simple-dftd3 1.7"], "r²SCAN+rVV10": {"core_hours": 1211.81}, "rev-vdW-DF2": {"core_hours": 106.56}, "optB88-vdW": {"core_hours": 113.35}, "HSE06-D3(BJ)": {"core_hours": 18.96, "card_hours": 0.09}, "ωB97M-V": {"core_hours": 21.52, "card_hours": 0.16}, "searches, and other runs": {"core_hours": 347.79, "card_hours": 0.19}}}